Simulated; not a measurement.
{"formula": "V6RhSi", "space_group": "Pm-3", "property": "Bader charges", "method": {"name": "r²SCAN, with Bader's analysis of the density", "program": "our DFT code", "known_error": "In our tests on over 100 crystals, our DFT code's and VASP's mean charges of an element differed by 0.01 e in the median, and by about 0.3 e at most, in perchlorates, where our DFT code's match a calculation with all the electrons."}, "notes": ["A Bader charge is not an oxidation state: in a salt it's usually smaller, and in an alloy it also counts how the atoms share the space.", "Our own script averages the atoms' charges, and gives any maximum of the density on a bond between two like atoms of a non-metal or metalloid to those atoms.", "Electrons between the atoms, as in an electride, count as an atom's unless the density has a maximum there."], "values": {"mean_charges_e": {"V": 0.58, "Rh": -2.03, "Si": -1.46}, "mean_basin_volumes_Å3": {"V": 11.1, "Rh": 20.1, "Si": 17.9}}, "structure": {"cell": {"a": 4.713}, "sites": [["V", "6f", 0.2517, 0, 0.5], ["Rh", "1a", 0, 0, 0], ["Si", "1b", 0.5, 0.5, 0.5]], "relaxed_in": "r²SCAN", "starting_structure": "a calculated one, made by putting other elements into a structure from the Materials Project or the Crystallography Open Database and relaxing it with the learned potential PET-OMat"}, "ground_state": {"method": "r²SCAN", "program": "our DFT code", "energy_above_hull_meV_per_atom": 23, "magnetic_order": "none"}, "run_times": {"this_property": ["Our DFT code, r²SCAN single point with Bader charges (8 atoms, 864 k-points): 16 s on 4 vCPUs (AMD EPYC)."]}}